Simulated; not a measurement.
{"formula": "Sr2Zn2O2TeSe", "space_group": "P3m1", "property": "Seebeck coefficient against doping and temperature", "of": {"carriers": "electrons"}, "method": {"name": "Boltzmann equation at a constant relaxation time, on HSE06's bands with spin–orbit coupling, as our own script fitted them to its levels and r²SCAN's", "program": "The DFT code and BoltzTraP2 26.3.1", "known_error": "In our only tests with gaps over 1 eV in r²SCAN, on three oxides and TiCoSb, whose gaps reach 2.2 eV, it fell short of all 14 measured coefficients, typically by a third. Our checks add no k-points between the lines that a note describes, so a value can occasionally be off by several times what they show, above all where many bands cross near an edge, as in a supercell."}, "notes": ["Each mass is that of one parabolic band with as many electrons and the same conductivity or Seebeck coefficient.", "The values without an axis are for grains of all orientations side by side.", "While one sign of carrier conducts, the coefficient depends on how the relaxation time changes with energy, and not on its length. The second set of values has scattering in proportion to the density of states, which in doped crystals missed measurements by more, nearly always falling short, and sometimes had the wrong sign.", "The highest power factor is sought among the dopings of 10¹⁷ to 10²¹ per cm³ that give the coefficient the carriers' own sign, and leave the Fermi level within 0.5 eV of the gap.", "Doping only moves the Fermi level in the static crystal's bands, which is crude at 10²¹ per cm³. Phonon drag and polarons are left out, and whether the crystal can be so doped or so heated isn't calculated.", "The remaining notes are on the crystal's structure and ground state.", "The gap of an oxide of Zn, Cd, In or tetravalent Sn in r²SCAN is often half the real one.", "With spin–orbit coupling a gap in r²SCAN is usually too narrow, so it needn't be nearer the real one than the gap without."], "caution": "Some of these results are doubtful; see the notes after them.", "structure": {"cell": {"a": 4.108, "c": 12.067}, "sites": [["Sr", "1a", 0, 0, 0], ["Sr", "1b", "1/3", "2/3", 0.4803], ["Zn", "1c", "2/3", "1/3", 0.2718], ["Zn", "1c", "2/3", "1/3", 0.7916], ["O", "1c", "2/3", "1/3", 0.4283], ["O", "1c", "2/3", "1/3", 0.9483], ["Te", "1a", 0, 0, 0.6977], ["Se", "1b", "1/3", "2/3", 0.198]], "relaxed_in": "r²SCAN", "starting_structure": "a calculated one from the Open Quantum Materials Database"}, "values": {"net_doping_per_cm3": [1e+18, 1e+19, 1e+20, 1e+21], "seebeck_coefficient_microvolt_per_K": {"300 K": [-319, -142, -42, null], "600 K": [-415, -225, -77, null], "900 K": [-470, -276, -106, null]}, "seebeck_coefficient_with_scattering_by_density_of_states_microvolt_per_K": {"300 K": [-269, -98, -30, null], "600 K": [-357, -170, -54, null], "900 K": [-413, -222, -77, null]}, "seebeck_coefficient_by_axis_microvolt_per_K": {"a": {"300 K": [-321, -144, -44, null], "600 K": [-419, -230, -81, null], "900 K": [-476, -281, -110, null]}, "c": {"300 K": [-308, -128, -9, null], "600 K": [-384, -191, -31, null], "900 K": [-426, -230, -54, null]}}, "conductivity_over_relaxation_time_1e18_per_ohm_m_s": {"300 K": [0.12, 1.2, 9.8, null], "600 K": [0.11, 1.1, 9.5, null], "900 K": [0.1, 1.0, 9.2, null]}, "conductivity_over_relaxation_time_by_axis_1e18_per_ohm_m_s": {"a": {"300 K": [0.15, 1.5, 14, null], "600 K": [0.15, 1.5, 13, null], "900 K": [0.14, 1.4, 13, null]}, "c": {"300 K": [0.05, 0.46, 2.0, null], "600 K": [0.04, 0.37, 1.9, null], "900 K": [0.032, 0.3, 1.7, null]}}, "undoped_seebeck_coefficient_microvolt_per_K": {"900 K": -236}, "undoped_seebeck_coefficient_with_scattering_by_density_of_states_microvolt_per_K": {"900 K": -587}, "undoped_seebeck_coefficient_by_axis_microvolt_per_K": {"a": {"900 K": -184}, "c": {"900 K": -1024}}, "undoped_conductivity_over_relaxation_time_1e18_per_ohm_m_s": {"900 K": 0.00016}, "undoped_conductivity_over_relaxation_time_by_axis_1e18_per_ohm_m_s": {"a": {"900 K": 0.00023}, "c": {"900 K": 3.1e-05}}, "undoped_carriers_of_each_sign_per_cm3": {"900 K": 960000000000000.0}, "fermi_level_above_the_conduction_band_bottom_eV": {"300 K": [-0.03, 0.05, 0.26, null], "600 K": [-0.12, 0.02, 0.25, null], "900 K": [-0.23, -0.04, 0.24, null]}, "conductivity_mass_in_electron_masses": {"300 K": [0.24, 0.24, 0.29, null], "600 K": [0.25, 0.26, 0.3, null], "900 K": [0.27, 0.27, 0.31, null]}, "seebeck_mass_in_electron_masses": {"300 K": [0.26, 0.26, 0.3, null], "600 K": [0.27, 0.28, 0.29, null], "900 K": [0.28, 0.28, 0.28, null]}, "highest_power_factor_over_relaxation_time_1e10_W_per_m_K2_s": {"300 K": 2.4, "600 K": 6.9, "900 K": 11}, "doping_at_that_power_factor_per_cm3": {"300 K": 1e+19, "600 K": 4e+19, "900 K": 5e+19}, "seebeck_coefficient_at_that_power_factor_microvolt_per_K": {"300 K": -121, "600 K": -132, "900 K": -150}, "gap_of_these_bands_eV": 1.63}, "ground_state": {"method": "r²SCAN", "program": "dft", "energy_above_hull_meV_per_atom": 13, "magnetic_order": "none"}, "notes_on_the_results": {"notes": ["The bands are r²SCAN's, corrected by a fit to HSE06's own levels at 37 k-points. Near the edges the fit misses a point that is left out of it by about 1 meV, on average.", "The bands have a gap of 1.63 eV, against a gap of 1.23 eV in r²SCAN with spin–orbit coupling.", "The sums count the calculated bands' states within 1.2 eV of the band edges, with BoltzTraP2's limit on the Fermi function's argument (fd._FD_XMAX) set to 60. For the second set, our script finds the mean squared velocity at each energy in bins of 0.005 meV, on up to eight randomly shifted k-meshes.", "BoltzTraP2 interpolated the bands from 395 k-points that symmetry leaves distinct, and misses further points near the edges by about 1 meV. The crystal's lattice planes lie up to 12.1 Å apart, so each k-point near a band edge was put on a line of 16 across the zone, at right angles to those planes. As a check, the sums were repeated with lines of half as many, and with a Fourier series that is smoother from one line to the next, each time with other random shifts. That changes the given tables of Seebeck coefficients and conductivities by 1% or less, with a coefficient's size taken as at least 86 μV/K and at most 500.", "The undoped values hang on the gap, and the coefficient above all on the assumption that electrons and holes have the same relaxation time. At 900 K they hold only for a perfect crystal, since a real one's defects can outnumber so few carriers. At 300 and 600 K so few carriers cross the gap that they aren't given.", "A null Seebeck coefficient at one doping is where the Fermi level would lie over 0.5 eV beyond the gap, which wasn't calculated."]}, "run_times": {"this_property": ["r²SCAN+SOC single point with band energies, 3 runs (8 atoms, 72 k-points): from 11 s (bands at 27 k-points) to 20 s (bands at 43 k-points) on 16 vCPUs, summing to 46 s.", "r²SCAN+SOC single point with band energies, 2 runs (8 atoms, 72 k-points): 31 s (bands at 7 k-points) and 41 s (bands at 12 k-points) on 4 vCPUs (Intel Xeon).", "Gaussian-process model of a hybrid's correction to the bands, 3 runs: 1 s each on 4 vCPUs (AMD EPYC), summing to 3 s.", "HSE06+SOC single point with band energies, 2 runs (8 atoms, 36 k-points, light settings): 2.1 min (bands at 18 k-points) and 3.4 min (bands at 12 k-points) on 16 vCPUs.", "r²SCAN+SOC single point with band energies, 2 runs (8 atoms, 72 k-points): 78 s (bands at 154 k-points) and 82 s (bands at 153 k-points) on 16 vCPUs (Intel Xeon).", "BoltzTraP2, band interpolation and Boltzmann transport, 3 runs (8 atoms, 6 bands): from 13 s (211 irreducible k-points) to 20 s (395 irreducible k-points) on 4 vCPUs (AMD EPYC), summing to 48 s.", "Together these used 2.5 vCPU-hours."]}}